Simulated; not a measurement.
{"formula": "Ti3AlO", "space_group": "Cmcm", "property": "Bader charges", "method": {"name": "r²SCAN, with Bader's analysis of the density", "program": "our DFT code", "known_error": "In our tests on over 100 crystals, our DFT code's and VASP's mean charges of an element differed by 0.01 e in the median, and by about 0.3 e at most, in perchlorates, where our DFT code's match a calculation with all the electrons."}, "notes": ["Sites are numbered by element in the order of the structure's list, and are given only where an element's atoms differ by 0.05 e or more.", "A Bader charge is not an oxidation state: in a salt it's usually smaller, and in an alloy it also counts how the atoms share the space.", "Our own script averages the atoms' charges, and gives any maximum of the density on a bond between two like atoms of a non-metal or metalloid to those atoms.", "Electrons between the atoms, as in an electride, count as an atom's unless the density has a maximum there."], "values": {"mean_charges_e": {"Ti": 0.97, "Al": -1.4, "O": -1.5}, "charges_of_unlike_sites_e": {"Ti1": 0.86, "Ti2": 1.02}, "mean_basin_volumes_Å3": {"Ti": 12.3, "Al": 21.8, "O": 9.9}}, "structure": {"cell": {"a": 3.018, "b": 10.685, "c": 8.498}, "sites": [["Ti", "4c", 0, 0.0327, 0.25], ["Ti", "8f", 0, 0.3693, 0.0288], ["Al", "4c", 0, 0.7474, 0.25], ["O", "4a", 0, 0, 0]], "relaxed_in": "r²SCAN", "starting_structure": "a calculated one from the Open Quantum Materials Database"}, "ground_state": {"method": "r²SCAN", "program": "our DFT code", "energy_above_hull_meV_per_atom": 2, "magnetic_order": "none"}, "run_times": {"this_property": ["Our DFT code, r²SCAN single point with Bader charges (10 atoms, 648 k-points): 34 s on 4 vCPUs (AMD EPYC)."]}}